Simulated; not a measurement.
{"formula": "K4Br3Cl", "space_group": "Pm-3m", "property": "spin–orbit splittings at the band edges", "method": {"name": "r²SCAN with spin–orbit coupling", "program": "dft", "known_error": "In our tests on 11 semiconductors with no atom heavier than tellurium, r²SCAN's split-off energies were typically 5% under the measured ones (in Carrier and Wei, arXiv:cond-mat/0403409), while its gaps are usually too narrow, and its spin splittings have had only one test against measurement (Sakano et al., arXiv:1205.3005)."}, "notes": ["The bands, and so the gap, were made self-consistent with spin–orbit coupling, with no atom moved.", "The crystal has an inversion, which with time reversal keeps every level twofold, so no band's spins are split.", "The remaining notes are on the crystal's structure and ground state.", "The gap of a halide in r²SCAN+rVV10 is typically 25 to 35% too narrow, by our tests."], "structure": {"cell": {"a": 6.472}, "sites": [["K", "1a", 0, 0, 0], ["K", "3c", 0, 0.5, 0.5], ["Br", "3d", 0.5, 0, 0], ["Cl", "1b", 0.5, 0.5, 0.5]], "relaxed_in": "r²SCAN+rVV10", "starting_structure": "a calculated one from the Open Quantum Materials Database"}, "values": {"r²SCAN_gap_without_the_coupling_eV": 5.3, "r²SCAN_gap_with_the_coupling_eV": 5.16, "valence_top_at": "Γ", "conduction_bottom_at": "Γ", "valence_spin_splitting_meV": 0, "valence_spin_splitting_coefficient_α_eV_Å": 0, "conduction_spin_splitting_meV": 0, "conduction_spin_splitting_coefficient_α_eV_Å": 0}, "ground_state": {"method": "r²SCAN+rVV10", "program": "dft", "energy_above_hull_meV_per_atom": 7, "magnetic_order": "none"}, "notes_on_the_results": {"notes": ["Without the coupling, the valence edge at Γ has three levels within 1.0 meV. With it, the second pair of levels there lies under 1 meV lower than the first, and the third 251 meV lower. The closest fit to one threefold level has a split-off energy of 251 meV. That doesn't count as a value, since without the coupling another level lies only 254 meV beyond them, and may be among those pairs.", "Without the coupling, the conduction edge isn't a threefold level that lies clear of the other bands, so it gets no split-off energy.", "The remaining notes are on the crystal's structure and ground state.", "The crystal's relaxation began in space group Pm with 8 atoms in the primitive cell, and ended within 0.03 Å of the higher symmetry of space group Pm-3m."]}, "run_times": {"this_property": ["r²SCAN single point, 2 runs (8 atoms): 9 s (36 k-points) and 19 s (128 k-points) on 4 vCPUs (Intel Xeon).", "r²SCAN single point with band energies, 2 runs (8 atoms, 36 k-points): 12 s (bands at 5 k-points) and 26 s (bands at 96 k-points) on 4 vCPUs (Intel Xeon).", "r²SCAN+SOC single point with band energies (8 atoms, 36 k-points, with a search for the band edges over many further k-points): 14 s on 16 vCPUs (Intel Xeon).", "Together these used 8.1 vCPU-minutes."]}}